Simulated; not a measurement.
{"formula": "Ag2Au5Zn2In", "space_group": "P4/mbm", "property": "Bader charges", "method": {"name": "r²SCAN, with Bader's analysis of the density", "program": "our DFT code", "known_error": "In our tests on over 100 crystals, our DFT code's and VASP's mean charges of an element differed by 0.01 e in the median, and by about 0.3 e at most, in perchlorates, where our DFT code's match a calculation with all the electrons."}, "notes": ["A Bader charge is not an oxidation state: in a salt it's usually smaller, and in an alloy it also counts how the atoms share the space.", "Our own script averages the atoms' charges, and gives any maximum of the density on a bond between two like atoms of a non-metal or metalloid to those atoms.", "Electrons between the atoms, as in an electride, count as an atom's unless the density has a maximum there.", "The values leave out spin–orbit coupling."], "values": {"mean_charges_e": {"Ag": 0.17, "Au": -0.45, "Zn": 0.53, "In": 0.82}, "mean_basin_volumes_Å3": {"Ag": 18.0, "Au": 20.6, "Zn": 11.6, "In": 16.6}}, "structure": {"cell": {"a": 9.481, "c": 3.978}, "sites": [["Ag", "4g", 0.1659, 0.6659, 0], ["Au", "2c", 0, 0.5, 0.5], ["Au", "8j", 0.0994, 0.1906, 0.5], ["Zn", "4g", 0.3737, 0.8737, 0], ["In", "2a", 0, 0, 0]], "relaxed_in": "r²SCAN", "starting_structure": "a calculated one from the Alexandria database"}, "ground_state": {"method": "r²SCAN", "program": "our DFT code", "energy_above_hull_meV_per_atom": 68, "magnetic_order": "none"}, "run_times": {"this_property": ["Our DFT code, r²SCAN single point with Bader charges (20 atoms, 252 k-points): 40 s on 16 vCPUs (Intel Xeon)."]}}